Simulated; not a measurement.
{"material": "amorphous Hf₀.₉Tb₀.₁O₁.₉₅ on monolayer WSe₂", "family": "amorphous insulators on monolayer channels", "design": {"channel": "WSe2", "host": "Hf", "guest": "Tb", "share": 0.1, "nitrogen": 0}, "what": "one cell of amorphous Hf₀.₉Tb₀.₁O₁.₉₅", "formula": "Hf32Tb4O70", "method": "Quenched from the melt with the learned potential PET-MAD, which also gave the vibrations, and relaxed with its cell in r²SCAN (our DFT code). The gap with vibrations is from one snapshot, so its difference from the gap at rest is noisy. A gap is at Γ. It passes over one filled level for every 20 anions, and up to as many empty ones that are spread over fewer than ten atoms. The optical permittivity is from r²SCAN in VASP.", "check_against_measurements": {"summary": "This method failed its check, against 20 barriers for holes by photoemission on MoS₂ and WS₂ of one or more layers. A change of insulator was 1.31 eV off (root mean square), where 0.5 was allowed and predicting no change gives 1.28. The values were 1.0 eV off, and the worst, one each of TiO₂ and ZnO, 2.5 eV. Three changes of channel on silica were 0.95 eV off, against 0.57. Six conduction edges by internal photoemission were from 0.4 eV too low to 1.4 eV too high. These figures are from before hydrogen was tethered to the anions in the melt. The channel's gap, which the barrier for electrons subtracts, is unchecked, as are the density, the permittivity and the bonds.", "properties": {}}, "known_limit": "Where our DFT code holds a lanthanide's 4f shell in the core, it uses pslibrary's PAW files with an added f projector. That projector was set by agreement with VASP, so a repeat in VASP isn't wholly independent.", "caveats": ["The learned potential treated Tb as Y. DFT has Tb with its 4f shell in the core, so the edges leave out any 4f levels.", "By our own rule, a cell is partly crystallised if its cations' strongest Bragg peak is over half a perfect crystal's. Glassy ones have 0.15 to 0.4 of it, and some lie between.", "The hybrid's gaps of these glasses can miss those of real films by about 2 eV either way. Silica's is 9.9 eV against a measured 8.9 (Afanas'ev and Stesmans, 2000)."], "quench_ps": 13.8, "partly_crystallised": true, "density_g_cm3": 9.778, "optical_permittivity_zz": 4.374, "gap_ev": {"r2scan": 4.874, "hse06": 6.02, "dielectric_dependent_pbe0": 6.575, "dielectric_dependent_pbe0_with_vibrations": 6.112}, "cations": {"Hf": {"anions_around": 7.094, "median_bond_angstrom": 2.136}, "Tb": {"anions_around": 7.75, "median_bond_angstrom": 2.376}}, "largest_force_left_ev_angstrom": 0.017, "structure_from_learned_potential": {"lattice_angstrom": [[10.848, 0.0, 0.0], [0.0, 10.848, 0.0], [0.0, 0.0, 10.848]], "sites_fractional": [["O", 0.8206, 0.7548, 0.9253], ["Tb", 0.2895, 0.5458, 0.2496], ["O", 0.1288, 0.8274, 0.7339], ["O", 0.0309, 0.6778, 0.969], ["Hf", 0.1708, 0.0966, 0.3174], ["Hf", 0.4855, 0.3068, 0.3275], ["Hf", 0.813, 0.7848, 0.5633], ["Hf", 0.1457, 0.5272, 0.9571], ["Hf", 0.3722, 0.1331, 0.6109], ["Hf", 0.5316, 0.8785, 0.702], ["O", 0.4641, 0.9598, 0.5431], ["O", 0.2509, 0.3692, 0.8856], ["O", 0.2299, 0.8549, 0.5376], ["O", 0.7896, 0.068, 0.2847], ["O", 0.2925, 0.9546, 0.2855], ["O", 0.6436, 0.3736, 0.2304], ["O", 0.4488, 0.6694, 0.3402], ["Hf", 0.1184, 0.2687, 0.7402], ["O", 0.9672, 0.7576, 0.2297], ["O", 0.2949, 0.2903, 0.6721], ["O", 0.6563, 0.7458, 0.6597], ["O", 0.8903, 0.6751, 0.7096], ["O", 0.4767, 0.325, 0.9394], ["Hf", 0.4297, 0.0145, 0.1739], ["O", 0.2578, 0.6221, 0.8408], ["O", 0.0591, 0.3502, 0.5834], ["O", 0.0417, 0.4537, 0.8029], ["O", 0.7445, 0.5325, 0.9908], ["O", 0.9202, 0.9105, 0.6803], ["O", 0.5374, 0.6371, 0.1164], ["O", 0.884, 0.612, 0.4724], ["O", 0.656, 0.9962, 0.8071], ["Hf", 0.7317, 0.2055, 0.1724], ["Hf", 0.8719, 0.6595, 0.0839], ["Hf", 0.9859, 0.8212, 0.8496], ["O", 0.959, 0.4707, 0.0495], ["O", 0.9095, 0.2301, 0.0972], ["O", 0.6097, 0.3884, 0.4624], ["O", 0.6482, 0.6235, 0.4326], ["Hf", 0.0968, 0.9709, 0.5967], ["O", 0.4245, 0.1132, 0.0081], ["Hf", 0.9638, 0.5174, 0.6388], ["O", 0.427, 0.7296, 0.5699], ["O", 0.1888, 0.1441, 0.0036], ["O", 0.5779, 0.4923, 0.6722], ["O", 0.089, 0.2625, 0.3375], ["O", 0.7632, 0.1788, 0.5478], ["Hf", 0.7109, 0.9016, 0.9718], ["Hf", 0.0506, 0.6765, 0.3905], ["O", 0.8012, 0.4429, 0.763], ["Tb", 0.6299, 0.0336, 0.4226], ["Hf", 0.5722, 0.1622, 0.8849], ["Hf", 0.3183, 0.2763, 0.0451], ["O", 0.4416, 0.0533, 0.7716], ["O", 0.2246, 0.0932, 0.4957], ["Hf", 0.0157, 0.0848, 0.0111], ["Hf", 0.9479, 0.2391, 0.4796], ["O", 0.8775, 0.987, 0.9077], ["Hf", 0.81, 0.0637, 0.7026], ["O", 0.6957, 0.3037, 0.0061], ["O", 0.3455, 0.5289, 0.6393], ["Hf", 0.6261, 0.7244, 0.2687], ["Tb", 0.692, 0.6201, 0.8102], ["O", 0.3797, 0.4403, 0.402], ["O", 0.5615, 0.1447, 0.2457], ["O", 0.1788, 0.3927, 0.1122], ["Hf", 0.4086, 0.4142, 0.7691], ["Hf", 0.2589, 0.7015, 0.6673], ["O", 0.194, 0.0789, 0.7291], ["O", 0.0665, 0.5198, 0.2925], ["Hf", 0.577, 0.46, 0.0548], ["O", 0.5821, 0.7884, 0.8968], ["O", 0.4763, 0.1843, 0.4674], ["Hf", 0.7594, 0.48, 0.3811], ["Hf", 0.8581, 0.3594, 0.9232], ["O", 0.7409, 0.8157, 0.1362], ["Hf", 0.0145, 0.3677, 0.2036], ["Hf", 0.9102, 0.9248, 0.3059], ["Hf", 0.3655, 0.8263, 0.41], ["O", 0.5246, 0.2635, 0.7142], ["O", 0.4989, 0.5482, 0.8953], ["O", 0.2776, 0.6181, 0.0658], ["O", 0.3894, 0.8762, 0.0494], ["Hf", 0.4846, 0.5552, 0.5086], ["O", 0.9822, 0.8383, 0.4646], ["O", 0.9912, 0.2298, 0.8797], ["Hf", 0.4088, 0.7058, 0.9616], ["O", 0.8604, 0.3248, 0.3156], ["O", 0.2234, 0.7132, 0.3464], ["O", 0.1096, 0.6173, 0.5707], ["O", 0.0377, 0.0248, 0.1925], ["Hf", 0.6883, 0.3374, 0.6444], ["O", 0.3752, 0.8142, 0.7925], ["O", 0.982, 0.1429, 0.6481], ["O", 0.7449, 0.219, 0.7945], ["O", 0.0027, 0.0556, 0.4271], ["O", 0.7128, 0.9538, 0.5878], ["O", 0.4218, 0.3959, 0.1592], ["O", 0.5246, 0.8949, 0.2931], ["Tb", 0.2845, 0.9835, 0.8935], ["O", 0.7721, 0.5914, 0.2314], ["O", 0.7527, 0.8398, 0.3835], ["O", 0.6653, 0.0717, 0.0403], ["O", 0.0975, 0.9262, 0.9542], ["O", 0.3212, 0.182, 0.226], ["O", 0.8405, 0.4002, 0.5393]]}, "structure_after_r2scan": {"lattice_angstrom": [[10.858, -0.299, -0.245], [-0.299, 10.861, -0.229], [-0.245, -0.229, 10.773]], "sites_fractional": [["O", 0.8273, 0.758, 0.9386], ["Tb", 0.2888, 0.5381, 0.2518], ["O", 0.1376, 0.8316, 0.7386], ["O", 0.0324, 0.6709, 0.9601], ["Hf", 0.17, 0.0969, 0.3162], ["Hf", 0.4835, 0.307, 0.3272], ["Hf", 0.8003, 0.7708, 0.5552], ["Hf", 0.1479, 0.5263, 0.9554], ["Hf", 0.3767, 0.1347, 0.6105], ["Hf", 0.5321, 0.8808, 0.6964], ["O", 0.4602, 0.9625, 0.5408], ["O", 0.2521, 0.3706, 0.8834], ["O", 0.2095, 0.8373, 0.5206], ["O", 0.7985, 0.0855, 0.3009], ["O", 0.2901, 0.9587, 0.2831], ["O", 0.6437, 0.377, 0.23], ["O", 0.4577, 0.6702, 0.3437], ["Hf", 0.1164, 0.2676, 0.7351], ["O", 0.9731, 0.7555, 0.2338], ["O", 0.2921, 0.2891, 0.665], ["O", 0.6487, 0.7425, 0.6648], ["O", 0.8846, 0.6695, 0.706], ["O", 0.4764, 0.3247, 0.9375], ["Hf", 0.4253, 0.0164, 0.1733], ["O", 0.2536, 0.6298, 0.8436], ["O", 0.0525, 0.3441, 0.5771], ["O", 0.0448, 0.4503, 0.7969], ["O", 0.7459, 0.5314, 0.9927], ["O", 0.9197, 0.9058, 0.6823], ["O", 0.5425, 0.6442, 0.1131], ["O", 0.8936, 0.61, 0.4657], ["O", 0.6511, 0.9958, 0.8136], ["Hf", 0.7343, 0.2106, 0.1792], ["Hf", 0.8842, 0.653, 0.0839], ["Hf", 0.9847, 0.8137, 0.8432], ["O", 0.9613, 0.4726, 0.0542], ["O", 0.9077, 0.2282, 0.0935], ["O", 0.6125, 0.3949, 0.46], ["O", 0.6618, 0.6347, 0.4457], ["Hf", 0.0915, 0.9665, 0.5915], ["O", 0.4245, 0.1164, 0.0115], ["Hf", 0.9634, 0.5126, 0.6367], ["O", 0.4187, 0.7356, 0.5638], ["O", 0.1896, 0.1408, 0.9992], ["O", 0.5794, 0.4858, 0.6727], ["O", 0.0846, 0.2573, 0.3351], ["O", 0.7582, 0.1761, 0.5494], ["Hf", 0.7168, 0.9047, 0.9784], ["Hf", 0.0646, 0.6905, 0.4014], ["O", 0.8021, 0.4402, 0.7657], ["Tb", 0.6308, 0.0379, 0.4257], ["Hf", 0.5715, 0.1592, 0.8909], ["Hf", 0.3187, 0.2778, 0.041], ["O", 0.4364, 0.0526, 0.7707], ["O", 0.2257, 0.0829, 0.4955], ["Hf", 0.0147, 0.0875, 0.0091], ["Hf", 0.9375, 0.2265, 0.4687], ["O", 0.8732, 0.9922, 0.9001], ["Hf", 0.813, 0.0589, 0.7113], ["O", 0.6936, 0.3028, 0.0092], ["O", 0.3557, 0.5373, 0.6487], ["Hf", 0.6275, 0.7292, 0.2704], ["Tb", 0.6917, 0.619, 0.8143], ["O", 0.3846, 0.4411, 0.4076], ["O", 0.5653, 0.1473, 0.2504], ["O", 0.1781, 0.387, 0.1126], ["Hf", 0.4144, 0.41, 0.7667], ["Hf", 0.2615, 0.7017, 0.6692], ["O", 0.1867, 0.0816, 0.7298], ["O", 0.0726, 0.523, 0.3018], ["Hf", 0.5801, 0.4628, 0.0577], ["O", 0.5876, 0.7843, 0.908], ["O", 0.4767, 0.1869, 0.4681], ["Hf", 0.7599, 0.4837, 0.3773], ["Hf", 0.8551, 0.3498, 0.9217], ["O", 0.7566, 0.8447, 0.1521], ["Hf", 0.0194, 0.3699, 0.2074], ["Hf", 0.8998, 0.9208, 0.2976], ["Hf", 0.3636, 0.8268, 0.4009], ["O", 0.5252, 0.26, 0.7146], ["O", 0.4993, 0.5471, 0.8955], ["O", 0.2878, 0.6108, 0.0675], ["O", 0.3843, 0.8761, 0.0452], ["Hf", 0.4901, 0.5641, 0.517], ["O", 0.9693, 0.8375, 0.4655], ["O", 0.9914, 0.2309, 0.8773], ["Hf", 0.4118, 0.7055, 0.9622], ["O", 0.8603, 0.3338, 0.3103], ["O", 0.2279, 0.7137, 0.3228], ["O", 0.112, 0.6108, 0.5735], ["O", 0.0294, 0.0247, 0.1885], ["Hf", 0.6876, 0.3333, 0.6405], ["O", 0.3839, 0.814, 0.7916], ["O", 0.9764, 0.1374, 0.6409], ["O", 0.7453, 0.2166, 0.7968], ["O", 0.0064, 0.0505, 0.4243], ["O", 0.7057, 0.9478, 0.5944], ["O", 0.4253, 0.4007, 0.1608], ["O", 0.5191, 0.896, 0.287], ["Tb", 0.2745, 0.9738, 0.8841], ["O", 0.7643, 0.6017, 0.2307], ["O", 0.746, 0.8504, 0.387], ["O", 0.6653, 0.0721, 0.0452], ["O", 0.0886, 0.9252, 0.9583], ["O", 0.3223, 0.1879, 0.2297], ["O", 0.8356, 0.3991, 0.5362]]}, "run_times": ["r²SCAN and HSE06 on the channel in our DFT code, 2 runs (3 to 12 atoms): 24 to 45 s each on 16 vCPUs (AMD EPYC, Intel Xeon).", "melt, quench and vibrations of the glass with PET-MAD, 6 runs (106 atoms): 984 to 2,112 s each on 4 vCPUs (AMD EPYC, Intel Xeon).", "r²SCAN relaxation of the glass in our DFT code, 6 runs (106 atoms): 110 to 734 s each on 16 vCPUs (AMD EPYC).", "levels of the glass in our DFT code, once with HSE06 and twice with dielectric-dependent PBE0, 6 runs (106 atoms): 487 to 1,004 s each on 16 vCPUs (AMD EPYC, Intel Xeon).", "melt and quench of the film with PET-MAD, 16 runs (130 atoms): 1,144 to 5,688 s each on 4 vCPUs (AMD EPYC, Intel Xeon).", "relaxation of the sheet on the film with PET-MAD and D3, 16 runs (166 atoms): 250 to 602 s each on 4 vCPUs (AMD EPYC, Intel Xeon).", "r²SCAN+rVV10 relaxation of the stack in our DFT code, 16 runs (166 atoms): 117 to 175 s each on 16 vCPUs (AMD EPYC, Intel Xeon)."]}